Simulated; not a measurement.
{"formula": "BiGaO3", "space_group": "R3c", "property": "orbital make-up of the electronic states", "method": {"name": "r²SCAN, with Löwdin's projections of the states", "program": "our DFT code", "known_error": "In our tests on 61 crystals, our DFT code and VASP agreed within 0.05 eV on a centre and 1 point on a share nine times in ten, but another choice of orbitals often changes a share by 10 to 60% of itself, and typically moves a centre by 0.1 eV, or by 0.3 for an early metal's d and 0.7 for a metal's p."}, "notes": ["Our DFT code projects the states on free atoms' orbitals, made orthogonal by Löwdin's method, and our own script averages over energy, so counts and shares are approximate.", "A shell's centre is the mean energy of the middle 80% of its filled states, over all its element's atoms, and its marks are the means around their 10% and 90% points. Its count includes its share of the bonds, so a formally empty shell has one too.", "What a shell has below the lowest energy that is counted, as in the 2s bands of N, O and F, is left out, so its count can be short.", "Energies are from the valence-band top, and states are counted down to −12 eV, or −17 for Bi 6s and Ga 4s. A shell may have gaps between its marks, so its centre is a mean and needn't be a level. Weight in a distant band can pull a mark far out, and the centre too.", "The shares of the highest filled and the lowest empty state are means over any states that are degenerate with them. Those within 0.3 eV can differ, since a flatter band nearby can outweigh that state.", "The rest of the states lies in shells that aren't named, such as most elements' outer s, or in no orbital, as between the atoms.", "These states are calculated without spin–orbit coupling, which would split Bi 6p.", "The remaining notes are on the crystal's structure and ground state.", "With spin–orbit coupling a gap in r²SCAN is usually too narrow, so it needn't be nearer the real one than the gap without."], "caution": "The crystal's structure or ground state is in some doubt; see the notes after the results.", "structure": {"cell": {"a": 5.528, "c": 13.744}, "sites": [["Bi", "6a", 0, 0, 0], ["Ga", "6a", 0, 0, 0.2228], ["O", "18b", 0.1174, 0.3508, 0.2878]], "relaxed_in": "r²SCAN", "starting_structure": "a calculated one from the Materials Project"}, "values": {"filled_shells": {"Bi 6s": {"electrons_per_atom": 1.8, "centre_eV": -8.08, "lower_mark_eV": -9.5, "upper_mark_eV": -0.7}, "Bi 6p": {"electrons_per_atom": 1.3, "centre_eV": -3.38, "lower_mark_eV": -4.9, "upper_mark_eV": -1.4}, "Ga 4s": {"electrons_per_atom": 0.5, "centre_eV": -6.07, "lower_mark_eV": -7.8, "upper_mark_eV": -3.4}, "Ga 4p": {"electrons_per_atom": 0.8, "centre_eV": -4.1, "lower_mark_eV": -7.2, "upper_mark_eV": -1.8}, "O 2p": {"electrons_per_atom": 5.0, "centre_eV": -2.48, "lower_mark_eV": -5.7, "upper_mark_eV": -0.6}}, "shares_within_0.3_eV_of_the_valence_band_top_percent": {"O 2p": 83, "Bi 6s": 11, "Bi 6p": 3, "Ga 4p": 1, "the rest": 2}, "shares_within_0.3_eV_of_the_conduction_band_bottom_percent": {"Bi 6p": 68, "O 2p": 15, "Ga 4p": 2, "Bi 6s": 1, "the rest": 14}, "shares_of_the_highest_filled_state_percent": {"O 2p": 84, "Bi 6s": 11, "Bi 6p": 2, "Ga 4p": 1, "the rest": 2}, "shares_of_the_lowest_empty_state_percent": {"Bi 6p": 69, "O 2p": 15, "Ga 4p": 2, "the rest": 14}}, "ground_state": {"method": "r²SCAN", "program": "our DFT code", "energy_above_hull_meV_per_atom": 51, "magnetic_order": "none"}, "notes_on_the_results": {"notes": ["The remaining notes are on the crystal's structure and ground state.", "Another structure of this formula, a measured one (COD 4002370) in space group Pcca, lies 35 meV per atom below the crystal.", "Without spin–orbit coupling, a wide gap in r²SCAN of an oxide of Bi is typically within about 10% of the measured edge of absorption."]}, "run_times": {"this_property": ["Our DFT code, r²SCAN single point with density of states (10 atoms, 6×6×6 k-mesh, 12×12×12 k-mesh for the density of states): 18 s on 16 vCPUs (AMD EPYC)."]}}